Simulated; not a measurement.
{"formula": "CdCr2Se4", "space_group": "Fd-3m", "property": "the electronic and static permittivities, Born charges and optical vibrations at Γ", "method": {"name": "a repeat of the dielectric response, starting from the crystal as relaxed in r²SCAN", "program": "VASP 6.6.1; our DFT code", "the_first_calculation_was_run_in": "PBEsol+U", "as_run": ["The electronic permittivity wasn't repeated. In PBEsol+U the least direct gap is only 0.71 eV, and under 1 eV VASP's response needs more k-points than we give it time for. The ions' part of the permittivity wasn't repeated."], "the_first_calculation_in_general": "Perturbation theory gives the electronic permittivity and Born charges, without dispersion corrections. Where it can't take the ground state's functional, the crystal is relaxed in another. Harmonic vibrations give the ions' part. Against measurements, r²SCAN's electronic permittivity was typically 5% off (HSE06's 2%), at worst 31% high or 66% low, and the top frequency 3%. Across 120 crystals, r²SCAN's static permittivity was typically 4% off below 20, and 21% above. Our DFT code gives the electrons' response and force constants. A repeat uses VASP. Our own scripts take slopes where VASP gives only forces or Berry phases, impose symmetry and sum rules, find the modes, and apply Gonze and Lee's formulas."}, "caution": "Some of these results are doubtful; see the notes after them.", "values": {"lowest_optical_vibration_at_Γ_in_cm⁻¹": 77, "highest_vibration_at_Γ_without_the_longitudinal_shift_in_cm⁻¹": 294}, "structure": {"origin_choice": 2, "cell": {"a": 10.81}, "sites": [["Cd", "8a", 0.125, 0.125, 0.125], ["Cr", "16d", 0.5, 0.5, 0.5], ["Se", "32e", 0.2646, 0.2646, 0.2646]], "relaxed_in": "r²SCAN", "starting_structure": "a measured one from the Crystallography Open Database"}, "notes_on_the_results": {"notes": ["The electronic permittivity wasn't repeated. In PBEsol+U the least direct gap is only 0.71 eV, and under 1 eV VASP's response needs more k-points than we give it time for. The ions' part of the permittivity wasn't repeated.", "The Born charges weren't repeated either, so only the lowest and highest transverse frequencies count as repeated.", "VASP calculated the vibrations at Γ from displacements in PBEsol+U, for the crystal as our DFT code relaxed it, in its magnetic order.", "Optical vibrations at Γ in cm⁻¹, each with the element that has the largest share of its kinetic energy: 77 (×3, 47% Cd), 82 (×3, 78% Cd), 84 (×3, 74% Se), 137 (×2, 78% Se), 138 (×3, 100% Se), 149 (×2, 100% Se), 161 (×3, 96% Se), 181 (×3, 52% Se), 205 (90% Se), 209 (×3, 82% Se), 224 (100% Se), 238 (×2, 78% Cr), 246 (×3, 74% Cr), 268 (×3, 76% Cr), 285 (×3, 76% Cr), 294 (90% Cr). In a polar crystal these are the transverse frequencies."]}, "run_times": {"this_calculation": ["Our DFT code, PBEsol+U DFPT Γ-point phonons with their ground state (14 atoms, 5×5×5 k-mesh, spin-polarised): 9.0 min on 16 vCPUs (Intel Xeon)."]}}